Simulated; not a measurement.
{"fragment": "ZrCp2Cl", "formula": "ZrC10H10Cl", "abbreviations": {"Cp": "cyclopentadienyl, C5H5"}, "face": "D0₂₃-ZrAl₃(110)", "about": "Part of a network of reactions for the thermal atomic layer deposition of ZrAl3 on itself. The slab was cut from the crystal at rev-vdW-DF2's lattice (a = 4.007, c = 17.296 Å), and is 8.6 Å thick, with its lowest 57% of atoms held and Al outermost. In rev-vdW-DF2 it had the lowest surface energy of 26 endings of 5 low-index faces that aren't polar, each in its smallest cell, at chemical potentials midway between those of the film's equilibria with its two neighbouring solids. In rev-vdW-DF2's tests of this slab with Cl, CO and an adatom, a finer k-mesh than the energies' moved an energy of adsorption by up to 0.03 eV (1.9%), a wider cell (where the site was the same) by 0.01 eV (0.7%), and more held layers by 0.05 eV (3.6%), where the percentages are of those energies' mean size. The film is taken to be this form of the crystal, though it may grow in another, or be amorphous.", "method": "Plane-wave PAW DFT. rev-vdW-DF2 made the structures and vibrations, from starts that learned potentials proposed, and r²SCAN+rVV10, optB88-vdW and RPBE are single points on those structures. optB88-vdW is close kin to rev-vdW-DF2, so their agreement shows little, and RPBE has no dispersion, so it binds large fragments too weakly. A star marks what is adsorbed. Each fragment is alone in its cell on a clean face, where a film that grows is crowded and rough. Energies are electronic, with no zero-point energy unless they say so. The slab is Al110Zr30, with its lowest 80 atoms held, in a cell of 2.45 nm² by 27.5 Å, with a dipole correction. Its k-mesh is 2×2 shifted for structures and 2×2 shifted for energies, which are extrapolated from a Gaussian smearing of 0.2 eV. Each energy had a search for lower electronic states. rev-vdW-DF2's also tested for a magnet, and the other methods have spin only where it found one. Free molecules and solids were relaxed in rev-vdW-DF2 too, in cells and meshes of their own, and each method has one cutoff for them and the slab. Atoms count as bonded within 1.22 times the sum of their covalent radii plus 0.1 Å, and hollows of different stacking aren't told apart. Wavenumbers are with the slab held still, so by the reduced mass the stretch of a bond to one of its atoms is too low, by up to about half where that atom is much the lighter.", "search": "The learned potential PET-MAD relaxed 112 starts, which were made by docking it at random sites. It then tried 96 changes to the lowest. Another learned potential relaxed 144 more starts. DFT relaxed 4 of the proposed structures.", "known_errors": ["Against 9 binding energies of H, O and small molecules on Ru, Rh and Ir, derived from measurements, the mean absolute error was 0.33 eV (29% of the mean size) in rev-vdW-DF2, 0.49 (43%) in r²SCAN+rVV10, 0.33 (29%) in optB88-vdW and 0.29 (25%) in RPBE. In rev-vdW-DF2, all of them were too strong. RPBE's error is mostly that of NH₃ and two alkanes, which it binds too weakly or not at all. In rev-vdW-DF2, 7 differences between them of over 0.2 eV (0.61 on average) were 25% off, and 100% had the right sign. So rev-vdW-DF2 missed our pass mark (0.2 eV and 25%, with differences under 50% off and 85% right in sign). Trends between faces are barely tested. No measured case had a halogen, a precursor or a large ligand, or was on Mo or a compound.", "In all 26 whole reactions that were checked against tabulated enthalpies (of metal halides, carbonyls and RuO₄), all four methods put the way from the gaseous precursor to the film too far uphill, by a mean 1.6 to 1.9 eV a molecule (47% to 57% of the mean size). Their spread doesn't show this error, and how it's shared among the steps is unknown.", "A random 75 early fragments were searched again, about three times as hard and from another seed. In rev-vdW-DF2 that found a state over 0.1 eV lower (3% of a mean formation energy) in 6 of them, by at most 0.8 eV. The larger ones among them had had about 50 to 65 starts on PET-MAD, where later ones have 112."], "first_starts_that_became_something_else_on_PET-MAD": {"ZrCpCl* + (Cp)*": 1, "Zr([CH]1[CH][CH][CH]([CH]2[CH][CH][CH][CH]2)[CH]1)Cl*": 1}, "formation_energy_eV": {"reaction": "Zr(solid) + 10 CH4(g) + HCl(g) → ZrCp2Cl* + 15.5 H2(g)", "rev-vdW-DF2": 6.84, "r²SCAN+rVV10": 8.0, "optB88-vdW": 6.59, "RPBE": 9.48, "range": "2.89 eV, 37% of their mean size (1.41 eV without RPBE)", "signs": "agree"}, "in_rev-vdW-DF2": {"bonded": "Zr to 1 Al; Cl to 1 Al", "bonds_to_the_slab_Å": {"Zr1–Al(s)": [2.94], "Cl22–Al(s)": [2.47]}, "own_bonds_Å": {"Zr1–C2": 2.49, "Zr1–C4": 2.5, "C2–C4": 1.43, "Zr1–C6": 2.52, "C4–C6": 1.42, "Zr1–C8": 2.5, "C6–C8": 1.42, "Zr1–C10": 2.51, "C2–C10": 1.42, "C8–C10": 1.42, "Zr1–C12": 2.48, "Zr1–C14": 2.52, "C12–C14": 1.42, "Zr1–C16": 2.52, "C14–C16": 1.41, "Zr1–C18": 2.51, "C16–C18": 1.43, "Zr1–C20": 2.48, "C12–C20": 1.43, "C18–C20": 1.42, "Zr1–Cl22": 2.53}, "bader_charge_e": -0.16, "bader_charges_e": {"Zr1": 1.67, "C2": -0.16, "C4": -0.15, "C6": -0.13, "C8": -0.16, "C10": -0.17, "C12": -0.16, "C14": -0.13, "C16": -0.16, "C18": -0.17, "C20": -0.16, "Cl22": -0.79}, "work_function_eV": {"clean": 4.21, "with_it": 3.73}, "largest_move_of_a_slab_atom_Å": 0.24, "wavenumbers_cm-1": "26 35 41 49 56 74 79 115 128 149 155 251 263 268 297 322 331 346 593 598 599 603 774 778 786 788 794 803 826 827 830 833 871 878 883 888 996 1000 1004 1004 1045 1049 1050 1055 1118 1118 1244 1245 1351 1355 1358 1363 1419 1420 1423 1424 3092 3101 3117 3123 3132 3136 3141 3147 3151 3155", "poses_and_their_eV_above_it_on_the_structures_mesh": [["Zr to 1 Al; Cl to 1 Al", 0.0], ["Zr to 1 Al; Cl to 1 Al", 0.08], ["Zr to 3 Al and 1 Zr; C to 1 Al (×3); Cl to 1 Al", 0.62]], "structure_Å": "Zr1 0.00 0.00 3.02; C2 -2.28 -0.33 3.97; H3 -2.91 0.53 4.17; C4 -1.38 -0.95 4.88; H5 -1.18 -0.64 5.90; C6 -0.79 -2.06 4.22; H7 -0.04 -2.73 4.64; C8 -1.32 -2.12 2.91; H9 -1.04 -2.85 2.14; C10 -2.26 -1.06 2.75; H11 -2.88 -0.88 1.88; C12 0.76 1.51 4.84; H13 0.78 1.15 5.87; C14 1.83 1.49 3.92; H15 2.81 1.04 4.09; C16 1.39 2.07 2.71; H17 1.98 2.17 1.80; C18 0.04 2.50 2.89; H19 -0.55 3.03 2.15; C20 -0.35 2.15 4.21; H21 -1.31 2.37 4.66; Cl22 2.01 -1.47 2.57; Al(s) -0.75 0.49 0.23; Al(s) 1.74 -1.06 0.15"}, "doubts": ["Some of these results are doubtful; see the notes after them."], "notes_on_the_results": {"doubts": ["In DFT 1 of its 4 starts didn't stay whole, and the lowest of those became ZrCpCl* + (Cp)*, so this minimum may be a high and short-lived one, whose energy is no guide to how strongly the face binds it."]}, "run_times": ["a search for a fragment's poses with the learned potential PET-MAD (162 atoms): 1,431 s on 16 vCPUs (Intel Xeon).", "relaxations with a learned potential, and not DFT (162 atoms): 28 s on one shared H100.", "rev-vdW-DF2 relaxation of a slab, 5 runs (140 to 162 atoms): 65 to 1,733 s each on 16 vCPUs (AMD EPYC, Intel Xeon).", "rev-vdW-DF2 single point on a slab, with a search for lower electronic states, 3 runs (140 to 162 atoms): 54 to 991 s each on 16 vCPUs (AMD EPYC, Intel Xeon).", "r²SCAN+rVV10 single point on a slab, with a search for lower electronic states, 2 runs (140 to 162 atoms): 318 to 353 s each on 16 vCPUs (Intel Xeon).", "optB88-vdW single point on a slab, with a search for lower electronic states, 2 runs (140 to 162 atoms): 87 to 249 s each on 16 vCPUs (Intel Xeon).", "RPBE single point on a slab, with a search for lower electronic states, 2 runs (140 to 162 atoms): 33 to 92 s each on 16 vCPUs (AMD EPYC, Intel Xeon).", "rev-vdW-DF2 force constants of an adsorbate by finite differences in the DFT code, 4 runs (162 atoms): 933 to 2,316 s each on 16 vCPUs (AMD EPYC, Intel Xeon)."]}